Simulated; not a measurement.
{"material": "amorphous Al₂O₃", "defect": "interstitial Ca", "method": "These results are calculated by density functional theory, in the hybrid HSE06 unless a key names another functional. The film is modelled by 6 periodic cells, with no surface, which were chosen from 8 for a low energy and a wide gap. First the learned potential PET-MAD-S 1.6 quenched them from the melt at about 60 K/ps, with springs to keep hot anions from pairing. r²SCAN then aged each by keeping whichever of over 100 local disturbances lowered it, and r²SCAN+rVV10 relaxed it to zero stress. Plain r²SCAN then relaxed its atoms once more. Each site is a random hollow of a cell. The film only relaxes about the defect, and isn't melted or annealed with it, so an impurity that was there during growth may be bonded otherwise. The search can move the defect by a bond or more, and to another place at each charge. Our plane-wave PAW DFT code relaxed each charge at fixed volume and spin, first in r²SCAN (500 eV) from distorted starts and from the neighbouring charges' structures, and then in HSE06 (450 eV) from the best of those, at the k-point (¼, ¼, ¼), with Γ too for the band edges. Spin–orbit coupling and zero-point motion are left out. Charged cells have Kumagai and Oba's correction, and vertical levels that of Gake et al., both in our own code, with the film's dielectric constants from perturbation theory in r²SCAN, at Γ in one to three of its cells.", "known_error": "In our tests, mostly on vacancies, H and main-group guests in oxides and nitrides, a site's thermodynamic level in HSE06 moved by 0.05 eV in VASP at the same structures (root mean square), by 0.2 in a cell four times as large, and by 0.2 with 60% more starts, which moved a mean of six sites by 0.1. Most hardly moved, and a few by 1 eV or more. Those starts moved HSE06's vertical levels by 0.4 eV, and formation energies in both HSE06 and r²SCAN by 0.2, apart from two sites in Si₃N₄. Where we compared them, HSE06's gaps of such cells lay from about 1.5 eV under measured ones (SiO₂ and AlN) to about 1 over (Nb₂O₅), so whether a level near an edge is in a real film's gap isn't settled.", "check_against_measurements": "In HSE06, eleven vertical levels in amorphous oxides were 0.9 eV from measured absorption, photoemission and detrapping energies (root mean square), which misses our bar of 0.6, though an absorption also has the attraction that these leave out. The error in a change was 1.2 eV, against 2.1 for predicting none. HSE06's thermodynamic levels in two silicate glasses failed against redox potentials in melts: under 80% of pairs were in order, and changes were worse than predicting none. A melt compensates each charge and these cells don't, and the errors follow the defect's charge, by about 1 eV for each unit.", "definitions": "A level is the Fermi level at which two relaxed charges are equal in energy, whatever barrier lies between them. A vertical level keeps the atoms of its first charge, and has no attraction between electron and hole. Each method's edges are its own highest filled and lowest empty levels of the same cell with nothing added. They can be tail states, and they and the film's own traps can lie on the miscoordinated atoms that a fast quench leaves. U is the level at which a charge gains an electron less that at which it loses one. It is given only at sites where every carrier is on or beside the defect, and the spin on the Ca changes in both steps with no bond between anions made or broken, so its mean needn't be the difference of the mean levels. A carrier counts as spread if under about half of it lies in a sphere of 15 atoms' volume. So small a cell can't hold a shallow, hydrogen-like state. A state with no unpaired electron is spin-restricted. Each method has its own state of each charge, which is the lowest that it found, except that one with a spread carrier has to be 0.7 eV lower to count, and one with a carrier trapped elsewhere 0.5 eV. Charges that weren't tried can be lower, as the film itself can trap further carriers. A bond is any contact within 0.45 Å of the covalent radii's sum that no third atom bridges at over 80°. Formation energies have the Fermi level at the method's own valence edge, and exchange atoms with fcc Ca. They leave out what the glass itself gained, where undoing the defect shows a gain. If the Ca held all the change, its formal valence would be the charge. An atom's spin or share is that in its Voronoi cell.", "charges_tried": ["+2", "+1", "0"], "site": "5 of 6", "place_angstrom": [10.37, 2.41, 1.13], "the_host_cells_atoms_by_number_of_bonds_in_r2scan": {"Al": {"4": 24, "5": 18, "6": 2}, "O": {"2": 4, "3": 58, "4": 4}}, "structure_before_relaxing_made_from_the_r2scan_host": {"lattice_angstrom": [[10.76, 0.053, -0.124], [0.053, 10.451, 0.085], [-0.123, 0.085, 10.452]], "positions_angstrom": {"Al1": [5.57, 2.21, 2.63], "Al2": [6.56, 7.58, 10.44], "Al3": [8.26, 2.24, 7.97], "Al4": [1.29, 0.27, 4.81], "Al5": [3.82, 8.8, 1.04], "Al6": [1.55, 2.89, 6.32], "Al7": [9.18, 9.46, 0.87], "Al8": [4.74, 8.93, 8.48], "Al9": [1.46, 7.59, 5.53], "Al10": [5.71, 5.03, 8.74], "Al11": [4.79, 2.95, 6.31], "Al12": [0.52, 2.79, 3.82], "Al13": [7.01, 4.79, 1.19], "Al14": [9.42, 7.19, 7.05], "Al15": [5.37, 8.27, 4.06], "Al16": [2.75, 3.85, 2.06], "Al17": [10.48, 10.25, 8.64], "Al18": [10.44, 5.08, 5.86], "Al19": [2.83, 6.94, 2.74], "Al20": [4.54, 10.47, 5.92], "Al21": [7.46, 10.22, 8.78], "Al22": [10.41, 4.63, 1.31], "Al23": [8.62, 9.51, 6.16], "Al24": [3.4, 6.16, 10.21], "Al25": [3.14, 4.82, 4.74], "Al26": [3.12, 3.59, 9.37], "Al27": [5.78, 2.25, 10.0], "Al28": [2.93, 1.21, 8.31], "Al29": [8.92, 5.18, 9.27], "Al30": [6.13, 7.31, 6.44], "Al31": [8.54, 0.95, 3.16], "Al32": [6.01, 5.14, 3.85], "Al33": [3.06, 6.56, 7.48], "Al34": [6.32, 10.14, 1.97], "Al35": [1.05, 0.19, 1.58], "Al36": [1.97, 8.87, 8.66], "Al37": [7.49, 4.44, 6.65], "Al38": [0.41, 7.01, 9.93], "Al39": [7.26, 1.35, 5.45], "Al40": [3.32, 0.72, 3.01], "Al41": [8.61, 3.69, 3.66], "Al42": [7.81, 7.52, 2.64], "Al43": [0.09, 2.44, 9.64], "Al44": [0.0, 8.19, 3.4], "O45": [5.49, 1.46, 5.67], "O46": [1.37, 1.04, 3.14], "O47": [6.76, 8.82, 3.2], "O48": [6.01, 1.39, 1.1], "O49": [0.59, 1.65, 5.54], "O50": [2.71, 6.13, 5.79], "O51": [1.42, 7.17, 3.69], "O52": [3.29, 5.27, 3.04], "O53": [8.05, 2.66, 6.27], "O54": [7.42, 4.56, 4.71], "O55": [8.45, 0.11, 4.7], "O56": [7.04, 1.45, 9.08], "O57": [8.14, 3.91, 8.41], "O58": [0.55, 8.76, 9.71], "O59": [2.18, 8.19, 7.05], "O60": [5.66, 6.67, 4.78], "O61": [8.12, 8.06, 0.96], "O62": [2.06, 6.72, 9.09], "O63": [5.58, 8.93, 0.88], "O64": [3.78, 5.03, 8.49], "O65": [10.69, 9.37, 1.88], "O66": [9.83, 6.63, 8.74], "O67": [9.94, 9.14, 7.24], "O68": [5.09, 0.41, 3.1], "O69": [5.96, 3.98, 10.24], "O70": [1.73, 2.61, 9.02], "O71": [7.2, 2.04, 3.66], "O72": [0.63, 9.15, 4.82], "O73": [3.06, 0.19, 4.79], "O74": [4.6, 7.49, 7.51], "O75": [3.69, 2.42, 2.53], "O76": [8.96, 9.92, 9.63], "O77": [0.31, 1.04, 0.32], "O78": [3.44, 9.02, 9.66], "O79": [9.87, 1.58, 8.32], "O80": [6.56, 5.89, 7.41], "O81": [1.49, 0.12, 8.21], "O82": [6.68, 6.2, 2.35], "O83": [2.82, 10.17, 1.64], "O84": [3.09, 4.43, 0.42], "O85": [3.17, 2.38, 6.88], "O86": [5.46, 9.03, 5.64], "O87": [3.96, 8.22, 3.06], "O88": [7.87, 7.94, 6.38], "O89": [8.11, 0.08, 1.75], "O90": [8.69, 4.37, 1.95], "O91": [10.12, 4.03, 10.1], "O92": [0.2, 6.18, 1.0], "O93": [7.58, 5.92, 10.23], "O94": [5.14, 6.53, 10.01], "O95": [4.21, 10.43, 7.67], "O96": [2.98, 7.2, 1.03], "O97": [8.94, 5.47, 6.64], "O98": [10.19, 4.22, 4.36], "O99": [4.72, 4.14, 5.0], "O100": [0.75, 4.2, 7.04], "O101": [7.59, 0.22, 7.0], "O102": [0.03, 6.78, 6.06], "O103": [9.26, 7.51, 3.5], "O104": [5.93, 3.94, 2.46], "O105": [5.82, 3.59, 7.51], "O106": [4.11, 2.1, 9.4], "O107": [0.99, 3.67, 2.22], "O108": [6.44, 8.82, 8.99], "O109": [2.01, 3.51, 4.68], "O110": [9.7, 2.19, 3.15], "Ca111": [10.37, 2.41, 1.13]}}, "gap_in_hse06_ev": 5.31, "gap_in_r2scan_ev": 4.22, "levels": [{"charges": "+2/+1", "above_valence_edge_in_hse06_ev": 4.55, "below_conduction_edge_in_hse06_ev": 0.76, "above_valence_edge_in_r2scan_ev": 3.73, "notes_on_hse06": ["Here a carrier lies mainly on the film's atoms beyond the defect's first neighbours at charge +1, in a trap that the film has anyway or that the defect made."]}, {"charges": "+1/0", "above_valence_edge_in_hse06_ev": 4.0, "below_conduction_edge_in_hse06_ev": 1.31, "above_valence_edge_in_r2scan_ev": 3.25, "notes_on_hse06": ["Here a carrier lies mainly on the film's atoms beyond the defect's first neighbours at charge +1 and 0, in a trap that the film has anyway or that the defect made."]}, {"charges": "+2/0", "above_valence_edge_in_hse06_ev": 4.28, "below_conduction_edge_in_hse06_ev": 1.03, "above_valence_edge_in_r2scan_ev": 3.49, "notes_on_hse06": ["Here a carrier lies mainly on the film's atoms beyond the defect's first neighbours at charge 0, in a trap that the film has anyway or that the defect made."]}], "states_in_hse06": [{"charge": "+2", "unpaired_electrons": 0, "lowest_of_the_charges_tried_at_fermi_levels": "below 4.28 eV", "formation_energy_in_r2scan_ev": -6.77, "correction_included_in_hse06_ev": 1.44, "bonds_of_the_added_Ca": "O at 2.29, O at 2.53, O at 2.56, O at 2.58, O at 2.61, O at 2.61, O at 2.63, O at 2.68 Å", "unpaired_electrons_tried_in_either_method": [0], "starts": {"HSE06": 2, "r²SCAN": 9}, "largest_force_ev_per_angstrom": 0.037, "relaxed_positions_of_atoms_that_moved_over_0.15_angstrom": {"Al6": [1.55, 2.76, 6.2], "Al9": [1.37, 7.45, 5.59], "Al14": [9.48, 7.3, 7.16], "Al17": [10.61, 10.49, 9.03], "Al18": [10.22, 4.91, 5.94], "Al22": [10.48, 4.72, 1.21], "Al29": [8.81, 5.22, 9.03], "Al37": [7.31, 4.44, 6.54], "Al43": [0.15, 3.08, 8.77], "Al44": [0.0, 8.03, 3.4], "O48": [6.16, 1.47, 1.11], "O49": [0.58, 1.57, 5.4], "O50": [2.61, 6.0, 5.91], "O57": [8.15, 3.62, 8.89], "O77": [0.14, 0.75, 0.28], "O90": [8.71, 4.26, 1.76], "O91": [10.29, 4.21, 9.94], "O92": [0.22, 6.3, 1.09], "O93": [7.45, 5.92, 10.06], "O97": [8.88, 5.26, 7.05], "O98": [10.05, 4.06, 4.42], "O100": [0.46, 3.8, 7.13], "O102": [-0.07, 6.57, 6.12], "O110": [9.69, 2.13, 2.9], "Ca111": [9.03, 2.1, 0.38]}}, {"charge": "+1", "unpaired_electrons": 1, "carriers": "some trapped elsewhere in the film", "formation_energy_in_r2scan_ev": -3.04, "correction_included_in_hse06_ev": 0.57, "bonds_of_the_added_Ca": "O at 2.29, O at 2.41, O at 2.41, O at 2.47, O at 2.50, O at 2.53, O at 2.59 Å", "atoms_with_most_spin": [{"atom": "Al31", "spin": 0.47, "from_the_added_atom_angstrom": 3.1, "bonds": "O at 1.75, O at 1.77, O at 1.82 Å"}], "other_minima": [{"uncorrected_energy_over_this_in_hse06_ev": 0.06, "unpaired_electrons": 1}, {"uncorrected_energy_over_this_in_hse06_ev": 0.56, "unpaired_electrons": 1, "carriers": "some spread over the cell"}], "unpaired_electrons_tried_in_either_method": [1], "starts": {"HSE06": 3, "r²SCAN": 14}, "largest_force_ev_per_angstrom": 0.012, "relaxed_positions_of_atoms_that_moved_over_0.15_angstrom": {"Al3": [8.21, 2.11, 7.82], "Al7": [9.3, 9.29, 0.91], "Al11": [4.76, 2.9, 6.47], "Al21": [7.49, 10.24, 8.96], "Al23": [8.37, 9.54, 6.29], "Al27": [5.72, 2.32, 9.77], "Al31": [9.09, 0.44, 3.37], "Al37": [7.62, 4.46, 6.48], "Al39": [7.09, 1.5, 5.13], "O48": [6.18, 1.48, 1.01], "O53": [7.9, 2.67, 6.15], "O55": [8.15, 0.11, 4.8], "O56": [7.23, 1.5, 9.29], "O57": [8.17, 3.86, 8.24], "O65": [10.88, 9.25, 1.75], "O71": [7.18, 2.19, 3.51], "O72": [0.84, 9.12, 4.88], "O77": [0.16, 1.18, 0.44], "O80": [6.41, 5.6, 7.24], "O88": [7.75, 7.91, 6.49], "O89": [8.26, 0.02, 1.8], "O90": [8.64, 4.23, 1.85], "O91": [9.96, 3.9, 10.11], "O97": [8.95, 5.55, 6.5], "O99": [4.75, 4.12, 5.19], "O101": [7.61, 0.31, 7.23], "O105": [5.6, 3.21, 7.96], "O106": [3.98, 2.01, 9.57], "Ca111": [8.58, 2.05, 0.82]}}, {"charge": "0", "unpaired_electrons": 0, "carriers": "some trapped elsewhere in the film", "lowest_of_the_charges_tried_at_fermi_levels": "above 4.28 eV", "formation_energy_in_r2scan_ev": 0.2, "bonds_of_the_added_Ca": "O at 2.26, O at 2.41, O at 2.44, O at 2.44, O at 2.46, O at 2.52, O at 2.62 Å", "shortest_new_or_shortened_unbridged_contacts_between_the_films_cations": ["Al31–Al44 at 2.72 Å"], "trapped_pairs": [{"what": "a pair of electrons", "mainly_on": [{"atom": "Al31", "share": 0.35, "from_the_added_atom_angstrom": 3.1, "bonds": "O at 1.79, O at 1.82, O at 1.91, Al at 2.72 Å"}, {"atom": "Al44", "share": 0.12, "from_the_added_atom_angstrom": 5.1, "bonds": "O at 1.72, O at 1.85, O at 1.86, O at 1.92, Al at 2.72 Å"}]}], "other_minima": [{"uncorrected_energy_over_this_in_hse06_ev": 0.92, "unpaired_electrons": 2}], "unpaired_electrons_tried_in_either_method": [0, 2], "starts": {"HSE06": 2, "r²SCAN": 23}, "largest_force_ev_per_angstrom": 0.01, "relaxed_positions_of_atoms_that_moved_over_0.15_angstrom": {"Al1": [5.58, 2.31, 2.49], "Al3": [8.21, 2.1, 7.79], "Al4": [1.22, 0.28, 4.65], "Al7": [9.34, 9.26, 0.92], "Al9": [1.6, 7.51, 5.58], "Al11": [4.78, 2.89, 6.46], "Al17": [10.45, 10.15, 8.52], "Al21": [7.52, 10.23, 8.97], "Al23": [8.36, 9.56, 6.26], "Al27": [5.75, 2.3, 9.77], "Al31": [9.28, 0.34, 3.43], "Al37": [7.64, 4.46, 6.45], "Al38": [0.42, 6.92, 9.8], "Al39": [7.07, 1.52, 5.07], "Al41": [8.54, 3.57, 3.6], "Al44": [0.06, 8.47, 3.57], "O46": [1.45, 1.15, 3.03], "O48": [6.2, 1.48, 1.01], "O53": [7.89, 2.66, 6.13], "O55": [8.11, 0.13, 4.77], "O56": [7.27, 1.49, 9.3], "O57": [8.19, 3.86, 8.2], "O58": [0.53, 8.66, 9.52], "O59": [2.31, 8.1, 7.15], "O65": [10.96, 9.18, 1.65], "O67": [9.82, 9.12, 7.15], "O71": [7.13, 2.26, 3.49], "O72": [1.02, 9.08, 5.03], "O73": [3.06, 0.31, 4.71], "O74": [4.72, 7.41, 7.59], "O77": [0.16, 1.18, 0.44], "O80": [6.42, 5.58, 7.22], "O88": [7.74, 7.92, 6.47], "O89": [8.3, -0.01, 1.84], "O90": [8.64, 4.23, 1.84], "O91": [9.95, 3.88, 10.1], "O92": [0.14, 6.1, 0.83], "O97": [8.95, 5.56, 6.46], "O99": [4.77, 4.11, 5.17], "O101": [7.62, 0.3, 7.24], "O103": [9.35, 7.63, 3.47], "O104": [5.82, 4.09, 2.38], "O105": [5.64, 3.18, 7.94], "O106": [4.0, 2.01, 9.55], "Ca111": [8.6, 2.02, 0.88]}}]}